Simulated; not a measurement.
{"formula": "LiTlCe2Br8", "space_group": "P2/m", "property": "effective masses", "method": {"name": "r²SCAN+U without spin–orbit coupling or phonons, as the bare bands' conductivity masses, averaged over each edge's carriers at 300 K", "program": "The DFT code and BoltzTraP2 26.3.1"}, "notes": ["A carrier's mass is the harmonic mean over directions.", "The distance to the next band is the least at one k-point, among the states within 0.1 eV of the edge.", "Spin–orbit coupling on its heavy atoms can change the masses markedly.", "The moments are held in their order, which a real crystal may have lost at 300 K. Another order, even of nearly the same energy, can halve or double a heavy mass.", "Values are capped at 50 mₑ. A heavier mass is only rough, and the interpolation's noise can make it far too light.", "These masses can depend strongly on the U, and with the same U two codes differed by a quarter in one of our tests. Real carriers in such a crystal may hop as small polarons, which are left out.", "Coordinates of k are in the reciprocal axes of the conventional cell.", "The remaining notes are on the crystal's structure and ground state.", "In our tests on UO₂, CeO₂ and CeF₃, the gap in r²SCAN+U was about 1 to 3 eV too narrow (against the measured gaps in Chen and Kaltsoyannis, J. Phys. Chem. C 126, 11426, 2022; Lukens et al., Chemical Science, 2023; and Itoh et al., Journal of Luminescence, 2009).", "r²SCAN+U can choose the wrong magnetic order, or give one to a crystal that really has none."], "caution": "Some of these results are doubtful; see the notes after them.", "structure": {"cell": {"a": 6.824, "b": 9.031, "c": 7.09, "beta": 94.78}, "sites": [["Li", "1a", 0, 0, 0], ["Tl", "1b", 0, 0.5, 0], ["Ce", "2l", 0.5, 0.2417, 0.5], ["Br", "2m", 0.2678, 0, 0.6547], ["Br", "2n", 0.2757, 0.5, 0.634], ["Br", "4o", 0.2406, 0.2141, 0.1618]], "relaxed_in": "r²SCAN+U (U = 1 eV on Ce)", "starting_structure": "a calculated one from the Alexandria database"}, "values": {"electron_mass_mₑ": 44, "electron_masses_by_direction_mₑ": {"along b": 15, "at 7° from [101]": "over 50", "at 9° from [10−1]": "over 50"}, "electron_density_of_states_mass_mₑ": 22, "effective_density_of_conduction_states_at_300_K_per_cm3": 2.6e+21, "conduction_bottom_at": "zone-boundary point k = (0, 0.5, 0.5)", "distance_to_the_next_conduction_band_of_its_spin_eV": 0.02, "hole_mass_mₑ": "over 50", "hole_masses_by_direction_mₑ": {"at 16° from the normal to the ab plane": "over 50", "at 16° from a": "over 50", "along b": "over 50"}, "hole_density_of_states_mass_mₑ": 30, "effective_density_of_valence_states_at_300_K_per_cm3": 4.1e+21, "valence_top_at": "zone-boundary point k = (0.5, 0, 0)", "distance_to_the_next_valence_band_of_its_spin_eV": 0.27}, "ground_state": {"method": "r²SCAN+U", "program": "dft", "energy_above_hull_meV_per_atom": 72, "magnetic_order": "antiferromagnetic", "kind_of_order_is_decided_in_this_method": false}, "notes_on_the_results": {"notes": ["Electrons, whose edge lies at the zone-boundary point k = (0, 0.5, 0.5): 15.4 mₑ along b, 380 at 7° from [101] and 1200 at 9° from [10−1], with a harmonic mean of 44.0. Their density-of-states mass, with all bands and valleys, is 21.9 mₑ. At the edge's own wavevector, the next band of its spin lies 0.08 eV higher. Among the states within 0.1 eV of the edge, that vertical distance falls to about 0.02 eV.", "The valence band comes within 0.02 eV of its top at the zone-boundary point k = (0, 0.5, 0.5) too.", "Holes, whose edge lies at the zone-boundary point k = (0.5, 0, 0): 4100 mₑ at 16° from the normal to the ab plane, 6400 at 16° from a and 20000 along b, with a harmonic mean of 6700. Their band comes within 0.02 eV of that edge at the zone-boundary point k = (0, 0.5, 0.5), where the gap counts as direct. Their density-of-states mass, with all bands and valleys, is 29.8 mₑ. At the edge's own wavevector, the next band of its spin lies 0.61 eV lower. Among the states within 0.1 eV of the edge, that vertical distance falls to about 0.27 eV.", "HSE06 puts the conduction bottom at zone-boundary point k = (0, 0, 0.5), so the electrons' masses may differ from these.", "HSE06 puts the valence top at zone-boundary point k = (0.5, 0.5, 0), so the holes' masses may differ from these.", "The gap of these bands, 2.07 eV, is well under HSE06's, 3.82, so their edges may be other states than the real ones, or have other shapes.", "The conduction band may be cerium's 4f, which r²SCAN misplaces.", "The remaining notes are on the crystal's structure and ground state.", "The magnetic order is undecided, since the lowest states are too close to rank with confidence.", "The gap depends on the order: in r²SCAN+U and on the same k-points, another state, with a net moment of 2.0 μB per formula unit, has a gap that is 0.06 eV narrower."], "on_the_method": {"known_error": "We have no test on magnets or on bands as narrow as its electrons' and holes', whose masses depend strongly on the functional and the U, and whose real carriers often hop as small polarons."}}, "run_times": {"this_property": ["r²SCAN+U single point with band energies, 5 runs (12 atoms, 96 k-points, spin-polarised): from 44 s (bands at 44 k-points) to 5.5 min (bands at 320 k-points) on 16 vCPUs, summing to 14 min.", "BoltzTraP2, band interpolation and Boltzmann transport (12 atoms, 10 bands, 133 irreducible k-points): 3 s on 4 vCPUs (Intel Xeon).", "Together these used 3.6 vCPU-hours."]}}